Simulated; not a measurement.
{"formula": "AlV4S8", "space_group": "F-43m", "property": "relaxed structure and ground state", "method": {"name": "r²SCANh", "program": "dft", "in_general": "The crystal is relaxed with density functional theory in a plane-wave PAW code, using r²SCANh, a hybrid of r²SCAN with a tenth of exact exchange, with spin. DFT starts from a learned potential's guess (PET-MAD or PET-OMat) where that lies near the starting structure, and from the starting structure too where the guess goes far. A few collinear magnetic orders are tried wherever a moment survives, and the relaxation keeps the starting symmetry unless such an order lowers it. All this is at 0 K, for perfectly ordered crystals, without zero-point energy, spin–orbit coupling, a Hubbard U or long-range dispersion forces. Here r²SCAN relaxes each crystal first and searches its magnetic orders. r²SCANh then relaxes it again on a coarser k-mesh, and its energy is corrected to the usual mesh by the change that r²SCAN shows between the two. That leaves an error of about 2 meV per atom in an insulator, and up to 20 in a metal. Where both functionals give a crystal no moments and a gap of over 0.15 eV, and r²SCAN shows that the coarser mesh displaces its structure, that is corrected in the same way."}, "values": {"volume_Å3_per_atom": 18.24, "density_g_per_cm3": 3.41, "band_gap_eV": 1.16, "least_direct_gap_eV": 1.16, "magnetic_order": "ferromagnetic", "net_spin_moment_μB_per_formula_unit": 7.0, "largest_atomic_spin_moment_μB": 1.63}, "structure": {"cell": {"a": 9.825}, "sites": [["Al", "4a", 0, 0, 0], ["V", "16e", 0.389, 0.389, 0.389], ["S", "16e", 0.1334, 0.1334, 0.1334], ["S", "16e", 0.6245, 0.6245, 0.6245]], "relaxed_in": "r²SCANh", "starting_structure": "a calculated one from the Materials Project", "before_relaxation": {"space_group": "F-43m", "cell": {"a": 9.713}, "sites": [["Al", "4a", 0, 0, 0], ["V", "16e", 0.3944, 0.3944, 0.3944], ["S", "16e", 0.1354, 0.1354, 0.1354], ["S", "16e", 0.6293, 0.6293, 0.6293]]}}, "notes_on_the_results": {"notes": ["Relaxed AlV₄S₈: space group F-43m, 13 atoms in the primitive cell, 18.24 Å³ per atom, 3.41 g/cm³", "Neighbours: Al has 4 S at 2.27 Å [AlS₄ tetrahedron]. V has 6 S (3 at 2.32 and 3 at 2.53 Å) and 3 V at 3.08 Å [VS₆ octahedron, angles 80 to 96°]. S1 has 1 Al at 2.27 Å and 3 V at 2.53 Å. S2 has 3 V at 2.32 Å.", "Formation energy: −1.320 eV per atom, from fcc Al (space group Fm-3m), bcc V (space group Im-3m) and orthorhombic S₈ (space group Fddd).", "Magnetism: ferromagnetic, with a net moment of 7.00 μB per formula unit (μ₀M = 0.344 T). The moments within atomic spheres, whose radii are about 0.4 of each atom's shortest bond and so grow with it, are V 1.63 and 1.54; S1 −0.05; S2 −0.13 μB. r²SCAN's lowest order has no gap, so the orders were also searched in r²SCAN with a U, and its best with opposed spins was then relaxed in r²SCANh too. In r²SCANh that lies 6.9 meV per V above parallel spins. In r²SCAN itself, the best order with opposed spins lies 12.6 meV per V above parallel spins. The parallel state has little or no gap there.", "This order strains the crystal by up to 0.5% and shifts atoms by up to 0.08 Å, which is averaged out in the structure above. Before that averaging, 1/4 of V has 6 S at 2.31 to 2.54 Å, 1/4 has 6 S at 2.31 to 2.54 Å and half has 6 S at 2.30 to 2.54 Å.", "r²SCAN had relaxed the crystal to 17.56 Å³ per atom.", "Band gap (r²SCANh): 1.16 eV, direct. Both edges belong to the majority spin. That is in the zone of the magnetic cell, which is twice as large as the crystal's primitive cell and folds its bands. On this structure r²SCAN's gap is 0.27 eV, and its least direct gap within one spin is 0.35 eV."]}, "run_times": {"this_calculation": ["r²SCAN single point, 9 runs: from 7 s (13 atoms, 5×5×5 k-mesh, light settings) to 32 s (26 atoms, 32 k-points, spin-polarised) on 4 vCPUs (AMD EPYC), summing to 2.6 min.", "r²SCAN single point, 7 runs (26 atoms, spin-polarised): from 12 s (108 k-points, light settings) to 2.5 min (200 k-points) on 16 vCPUs, summing to 5.0 min.", "r²SCAN relaxation, 3 runs (spin-polarised): from 8 s (13 atoms, 6×6×6 k-mesh, 6 steps) to 71 s (26 atoms, 96 k-points, 10 steps) on 16 vCPUs (AMD EPYC), summing to 93 s.", "r²SCAN single point (13 atoms, 5×5×5 k-mesh, spin-polarised, light settings): 33 s on 4 vCPUs (AMD EPYC).", "r²SCAN+U single point, 4 runs: from 11 s (13 atoms, 4×4×4 k-mesh, light settings) to 5.0 min (26 atoms, 32 k-points, spin-polarised, light settings) on 4 vCPUs, summing to 6.7 min.", "r²SCAN+U single point (26 atoms, 32 k-points, spin-polarised, light settings): 16 s on 16 vCPUs (AMD EPYC).", "r²SCAN+U search for the lowest filling of the orbitals, 2 runs (13 atoms, 16 k-points, spin-polarised, light settings): 9 s to 1.8 min each on 4 vCPUs.", "r²SCAN+U single point, 10 runs (spin-polarised): from 8 s (13 atoms, 3×3×3 k-mesh, light settings) to 1.8 min (26 atoms, 32 k-points, light settings) on 4 vCPUs, summing to 8.2 min.", "r²SCAN+U single point (26 atoms, 108 k-points, spin-polarised): 49 s on 16 vCPUs (AMD EPYC).", "r²SCANh single point, 4 runs (spin-polarised): from 34 s (13 atoms, 4×4×4 k-mesh) to 2.9 min (26 atoms, 32 k-points) on 16 vCPUs, summing to 5.8 min.", "r²SCANh single point (26 atoms, 32 k-points, spin-polarised): 3.3 min on 32 vCPUs (AMD EPYC).", "PBEsol+U single point, 6 runs (spin-polarised): from 9 s (13 atoms, 16 k-points) to 36 s (26 atoms, 8 k-points) on 4 vCPUs, summing to 2.0 min.", "PBEsol+U search for the lowest filling of the orbitals, 4 runs (spin-polarised, light settings): from 60 s (13 atoms, 16 k-points) to 6.6 min (26 atoms, 8 k-points) on 4 vCPUs, summing to 16 min.", "PBEsol+U single point, 12 runs (spin-polarised): from 7 s to 31 s (both of those: 13 atoms, 16 k-points) on 4 vCPUs, summing to 3.7 min.", "r²SCANh single point, 3 runs (spin-polarised): from 2.7 min (13 atoms, 4×4×4 k-mesh) to 18 min (26 atoms, 32 k-points) on 16 vCPUs, summing to 36 min.", "r²SCANh single point (26 atoms, 32 k-points, spin-polarised): 7.3 min on 32 vCPUs (AMD EPYC).", "r²SCANh relaxation (26 atoms, 32 k-points, spin-polarised, 12 steps): 90 min on 32 vCPUs (AMD EPYC).", "r²SCANh relaxation (13 atoms, 4×4×4 k-mesh, spin-polarised, 4 steps): 3.0 min on 16 vCPUs (Intel Xeon).", "r²SCANh relaxation (26 atoms, 32 k-points, spin-polarised, 5 steps): 4.3 min on 32 vCPUs (AMD EPYC).", "r²SCAN single point with band energies, 2 runs (26 atoms, 200 k-points, spin-polarised): 1.9 min (bands at 34 k-points) and 2.0 min (bands at 74 k-points) on 16 vCPUs.", "r²SCANh single point with band energies (26 atoms, 3×3×3 k-mesh, bands at 4 k-points, spin-polarised): 4.2 min on 16 vCPUs (AMD EPYC).", "Together these used 75 vCPU-hours."]}}